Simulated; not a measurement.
{"formula": "PbZrF6", "space_group": "Cmme", "property": "relaxed structure and formation energy", "method": {"name": "r²SCAN", "program": "dft", "known_error": "On oxides and halides in our tests, it missed measured formation enthalpies by 0.07 eV per atom and volumes by 1% on average. Its competing phases and elements may have used any of our builds. Put on one zero, their energies agreed within 0.13 meV per atom in nine of ten, but about one magnetic run in fifty ended in another state."}, "notes": ["The values with spin–orbit coupling rest on a further run, with no atom moved. All the others leave it out. In our tests on four compounds of Pb, formation energies lay 0.12 eV per atom below measured enthalpies on average without the coupling, and 0.03 below with it.", "The hull is built from a list of measured and predicted phases of these elements, in the same method. Most of those were relaxed by a learned potential and then loosely by DFT, which in a few left the potential's cell as it was.", "In our tests the cohesive energies of 22 transition metals missed by 0.4 eV per atom on average, and a compound carries its elements' errors in proportion.", "Without spin–orbit coupling, which lowers free atoms of Tl, Pb, Bi and Po, the cohesive energy is too high.", "A label such as F1 counts that element's sites, in the structure's order.", "The formation energy is relative to fcc Pb, ω-Zr (lower in r²SCAN than its usual form) and F₂ molecules.", "The gap of a halide in r²SCAN is typically 25 to 35% too narrow, by our tests.", "With spin–orbit coupling a gap in r²SCAN is usually too narrow, so it needn't be nearer the real one than the gap without."], "caution": "Some of these results are doubtful; see the notes after them.", "structure": {"cell": {"a": 7.542, "b": 11.221, "c": 5.334}, "sites": [["Pb", "4g", 0, 0.25, 0.4686], ["Zr", "4a", 0.25, 0, 0], ["F", "8m", 0, 0.0701, 0.1616], ["F", "16o", 0.1871, 0.1281, 0.7441]], "relaxed_in": "r²SCAN", "before_relaxation": {"source": "a calculated one from the Materials Project", "space_group": "Cmme", "cell": {"a": 7.527, "b": 11.246, "c": 5.31}, "sites": [["Pb", "4g", 0, 0.25, 0.4659], ["Zr", "4a", 0.25, 0, 0], ["F", "8m", 0, 0.0692, 0.1638], ["F", "16o", 0.1871, 0.1286, 0.7437]]}}, "values": {"formation_energy_eV_per_atom": -3.527, "energy_above_hull_meV_per_atom": 0, "cohesive_energy_eV_per_atom": 5.25, "band_gap_eV": 5.62, "gap_is_direct": true, "least_direct_gap_eV": 5.62, "density_g_per_cm3": 6.07, "volume_Å3_per_atom": 14.11, "magnetic_order": "none", "formation_energy_with_spin_orbit_eV_per_atom": -3.476, "band_gap_with_spin_orbit_eV": 5.03, "least_direct_gap_with_spin_orbit_eV": 5.17, "dimensions_of_bonding": 3, "is_polar": false, "nearest_neighbours_Å": {"Zr–F": 2.04, "Pb–F": 2.45}, "neighbours": {"Pb": "6 F (4 at 2.45 and 2 at 2.60 Å) [distorted PbF₆ trigonal prism; 4 more F at 2.95 Å]", "Zr": "8 F (4 at 2.04 and 4 at 2.22 Å)", "F1": "2 Zr at 2.22 Å (117° apart) and 1 Pb at 2.60 Å", "F2": "1 Zr at 2.04 Å and 1 Pb at 2.45 Å (Zr–F–Pb 158°)"}, "shortest_distances_of_other_pairs_Å": {"Zr–Zr": 3.77, "Pb–Pb": 3.79}, "lowest_mixture_of_other_formulas": [{"formula": "Pb5Zr3F22", "space_group": "P2_12_12", "share_of_atoms": 0.75, "formation_energy_eV_per_atom": -3.34, "structure_is_by_analogy": true}, {"formula": "ZrF4", "space_group": "P2_1/c", "share_of_atoms": 0.25, "formation_energy_eV_per_atom": -4.045, "structure_is_from": "the Materials Project"}], "energy_above_that_mixture_meV_per_atom": -10}, "measured": ["Measured: density 5.9 g/cm³."], "notes_on_the_results": {"notes": ["A learned potential took the relaxation's first steps, and DFT finished it. Its relaxation looked for no distortion of lower symmetry, except any that an order of spins or orbitals brings. A separate calculation of its harmonic phonons, in the same method, gave an imaginary mode. That may mean that the crystal would distort at 0 K. These values are for the structure as given.", "Through its 6 F, Pb shares corners with 8 Zr. Through its 8 F, Zr shares edges with 2 Zr, and corners with 8 Pb.", "Learned potentials relaxed some other structures of this formula and put them higher, and DFT didn't calculate them. The nearest is in space group Fm-3m, and is estimated to lie about 65 meV per atom higher.", "The relaxed crystal is itself among the listed phases, one from the Materials Project, and the Materials Project or the COD lists a sample in its space group.", "No moments survive from a start with parallel spins.", "The band gap is direct, at the zone-boundary point k = (0, 1, 0). The conduction bands are as low at a point near k = (0, 1, 0.2), to within 0.01 eV. Here k is in the reciprocal axes of the conventional cell."]}, "run_times": {"relaxation_and_ground_state": ["r²SCAN single point, 2 runs (16 atoms): 8 s (36 k-points) and 11 s (48 k-points, spin-polarised) on 4 vCPUs (AMD EPYC).", "r²SCAN relaxation (16 atoms, 48 k-points, 7 steps): 16 s on 4 vCPUs (AMD EPYC).", "r²SCAN relaxation (16 atoms, 192 k-points, 2 steps): 7 s on 16 vCPUs (AMD EPYC).", "r²SCAN single point with band energies (16 atoms, 54 k-points, bands at 71 k-points): 8 s on 16 vCPUs (AMD EPYC).", "r²SCAN single point with band energies (16 atoms, 54 k-points, bands at 11 k-points): 9 s on 4 vCPUs (AMD EPYC).", "r²SCAN+SOC single point with band energies, 2 runs (16 atoms, 36 k-points): 9 s (bands at 11 k-points) and 10 s (with a search for the band edges over many further k-points) on 16 vCPUs (AMD EPYC).", "Together these used 12 vCPU-minutes."]}}